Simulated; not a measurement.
{"formula": "CdNi2TeO6", "space_group": "R3", "property": "band gap", "method": {"name": "HSE06, without phonons or spin–orbit coupling, but for the values that name the coupling", "program": "dft", "known_error": "In our tests on 44 magnetic insulators of 3d metals, HSE06 missed the measured gap, mostly an edge of absorption, by 0.7 eV on average, and was usually too wide."}, "notes": ["The least direct gap is taken within one spin.", "Excitations within a partly filled d shell can absorb light far below this gap.", "That is with the moments along c, and is only an estimate, since a magnet's band edges may be other states in the two methods.", "Coordinates of k are in the reciprocal axes of the conventional cell.", "The remaining notes are on the crystal's structure and ground state.", "r²SCAN+U can choose the wrong magnetic order, or give one to a crystal that really has none."], "structure": {"cell": {"a": 5.247, "c": 14.23}, "sites": [["Cd", "3a", 0, 0, 0], ["Ni", "3a", 0, 0, 0.2085], ["Ni", "3a", 0, 0, 0.7198], ["Te", "3a", 0, 0, 0.5203], ["O", "9b", 0.0176, 0.3385, 0.1212], ["O", "9b", 0.0691, 0.7016, 0.2766]], "relaxed_in": "r²SCAN+U (U = 2.4 eV on Ni)", "starting_structure": "a calculated one from the Alexandria database"}, "values": {"band_gap_eV": 2.89, "gap_type": "indirect", "valence_top_at": "zone-boundary point k = (0, 0, 1.5)", "conduction_bottom_at": "Γ", "least_direct_gap_eV": 3.01, "least_direct_gap_at": "Γ", "band_gap_with_spin_orbit_eV": 2.88, "sizes_of_the_largest_moments_within_atomic_spheres_μB": {"Ni": 1.71}}, "ground_state": {"method": "r²SCAN+U", "program": "dft", "energy_above_hull_meV_per_atom": 8, "band_gap_eV": 1.9, "band_gap_with_spin_orbit_eV": 1.89, "magnetic_order": "ferrimagnetic"}, "notes_on_the_results": {"notes": ["Both edges belong to the spin of the positive moments.", "The gap with spin–orbit coupling is HSE06's, less the 0.01 eV that the coupling takes from the gap in r²SCAN+U on this structure.", "The remaining notes are on the crystal's structure and ground state.", "Its opposed Ni moments are equal, as in an antiferromagnet, and it counts as ferrimagnetic only because no symmetry relates their sites."]}, "run_times": {"this_property": ["HSE06 single point (10 atoms, 4×4×4 k-mesh, spin-polarised): 16 s on 16 vCPUs (AMD EPYC)."]}}